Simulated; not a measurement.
{"formula": "AgMn3I8", "space_group": "C2/m", "property": "magnetic ground state among collinear orders", "method": {"name": "r²SCAN+U+rVV10 (U = 1.7 eV on Mn)", "program": "dft", "known_error": "On oxides and halides with a U in our tests, it told rightly whether a magnet has a net moment or is an antiferromagnet in 158 of 184, missed measured ordered moments by 0.3 μB on average, and gave an order to 10 of 11 that really have none. Its competing phases and elements may have used any of our builds. Put on one zero, their energies agreed within 0.13 meV per atom in nine of ten, but about one magnetic run in fifty ended in another state."}, "notes": ["The moments are spins alone, and a site's is that within a sphere whose radius is about 0.4 of its atom's shortest bond.", "A label such as Mn1 counts that element's sites, in the structure's order.", "The values with spin–orbit coupling rest on a further run, with no atom moved and the spins started along c. All the others leave it out.", "The polarisation is averaged over about 0.1 eV.", "Moments that are too large can reverse the polarisation's sign, as they do in iron."], "caution": "Some of these results are doubtful; see the notes after them.", "structure": {"cell": {"a": 14.311, "b": 8.279, "c": 8.319, "beta": 125.17}, "sites": [["Ag", "2a", 0, 0, 0], ["Mn", "2b", 0, 0.5, 0], ["Mn", "4e", 0.25, 0.25, 0], ["I", "4i", 0.2508, 0, 0.2456], ["I", "4i", 0.2504, 0, 0.7526], ["I", "8j", 0.0025, 0.2549, 0.7534]], "relaxed_in": "r²SCAN+U+rVV10 (U = 1.7 eV on Mn)", "starting_structure": "a calculated one from the Alexandria database"}, "values": {"magnetic_order": "ferromagnetic", "kind_of_order_is_decided_in_this_method": false, "net_moment_μB_per_formula_unit": 14.01, "magnetisation_T": 0.41, "site_moments_μB": {"Ag": -0.16, "Mn1": 4.61, "Mn2": 4.61, "I1": -0.06, "I2": 0.05, "I3": -0.05}, "spin_polarisation_at_fermi_level_percent": 73, "with_spin_orbit": {"sizes_of_spin_moments_μB": {"Ag": 0.11, "Mn": 4.61}, "net_spin_moment_μB_per_formula_unit": 14.23}, "without_it_on_the_same_k_points": {"sizes_of_spin_moments_μB": {"Ag": 0.15, "Mn": 4.61}, "net_spin_moment_μB_per_formula_unit": 14.02}, "list_of_orders": [{"order": "parallel spins", "energy_meV_per_magnetic_atom": 0}, {"order": "spins opposed in none of the Mn1–Mn2 pairs at 4.13 Å, none of the Mn2–Mn2 pairs at 4.14 Å and all at 7.20 Å", "energy_meV_per_magnetic_atom": 7.5}, {"order": "spins opposed in all of the Mn1–Mn2 pairs at 4.13 Å, none of the Mn2–Mn2 pairs at 4.14 Å and all at 7.20 Å", "energy_meV_per_magnetic_atom": 7.5}]}, "ground_state": {"method": "r²SCAN+U+rVV10", "program": "dft", "energy_above_hull_meV_per_atom": 19}, "notes_on_the_results": {"notes": ["By their coarse meshes of k-points, the list's energies can be several meV off.", "The crystal's structure is within 0.1 Å of space group R-3m.", "The magnetic order is undecided, since the lowest states are too close to rank with confidence. One of them has opposed spins and no net moment, and the values are for another.", "This is the lowest state found from 23 collinear starts. The list's distances and energies, per Mn, are from rougher runs with fewer k-points, on the structure relaxed from parallel spins. With the two compared states relaxed and with the full k-points, the best other state lies 3.4 meV per Mn higher. The list leaves out further states, from +7.6 up.", "The best other state has relaxed into a structure that differs from the ground state's by a strain of up to 2.5% and shifts of up to 0.14 Å. A start with parallel spins that is relaxed from there reaches no clearly lower form.", "The electrons with a U may settle in several states, and this is the lowest that a search found in this cell.", "The ground state's Fermi level lies about 0.3 eV below a gap of about 2.5 eV, with 1 hole between them for every 12 atoms. The minority spin has a gap of 2.77 eV, with the Fermi level within 0.05 eV of its lower edge.", "The crystal comes out as a metal with its U, which suits insulators: a U favours moments, and an order of charges or orbitals that would open a gap can be missed.", "Spin–orbit coupling takes the ground state's density of states at the Fermi level from 0.36 to 0.53 per eV per atom. So large a change may come from a sharp peak, and is then unreliable."]}}